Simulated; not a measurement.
{"formula": "CaCu6Sn2", "space_group": "P4/mmm", "property": "electric field gradients and quadrupole couplings", "method": {"name": "r²SCAN", "program": "dft", "known_error": "In our tests on 74 crystals, 83 quadrupole couplings of various elements lay typically 10% from the measured ones, and within 25% four times in five, though small ones can be far off."}, "notes": ["The gradients are for atoms at rest. Vzz is the tensor's principal value of largest size. A coupling is the size of eQVzz/h, for the isotope's tabulated quadrupole moment Q (Stone, IAEA, INDC(NDS)-0833, 2021). A site's number counts its element's sites in the structure's order.", "Spin–orbit coupling is left out, which can move the gradients at and beside Sn. In our tests it moved some heavy elements' by next to nothing, and Bi's in Bi₂Se₃ by over half."], "caution": "Some of these results are doubtful; see the notes after them.", "values": {"sites": {"Ca": {"Vzz_1e21_V_per_m2": 0.4, "asymmetry": 0.0, "isotope": "43Ca", "quadrupole_coupling_size_MHz": 0.395, "highest_NQR_line_MHz": 0.085}, "Cu1": {"Vzz_1e21_V_per_m2": 2.98, "asymmetry": 0.0, "Vzz_axis": "along c", "isotope": "63Cu", "quadrupole_coupling_size_MHz": 15.8, "highest_NQR_line_MHz": 7.92}, "Cu2": {"Vzz_1e21_V_per_m2": 2.65, "asymmetry": 0.0, "Vzz_axis": "along c (towards a neighbouring Sn)", "isotope": "63Cu", "quadrupole_coupling_size_MHz": 14.1, "highest_NQR_line_MHz": 7.04}, "Cu3": {"Vzz_1e21_V_per_m2": 1.31, "asymmetry": 0.07, "Vzz_axis": "at right angles to c", "isotope": "63Cu", "quadrupole_coupling_size_MHz": 6.98, "highest_NQR_line_MHz": 3.49}, "Sn": {"Vzz_1e21_V_per_m2": 9.75, "asymmetry": 0.0}}}, "structure": {"cell": {"a": 4.262, "c": 8.383}, "sites": [["Ca", "1a", 0, 0, 0], ["Cu", "1b", 0, 0, 0.5], ["Cu", "1d", 0.5, 0.5, 0.5], ["Cu", "4i", 0, 0.5, 0.3452], ["Sn", "2h", 0.5, 0.5, 0.1705]], "relaxed_in": "r²SCAN", "starting_structure": "a guess, made by putting other elements into a known structure and scaling its cell"}, "ground_state": {"method": "r²SCAN", "program": "dft", "energy_above_hull_meV_per_atom": 91, "magnetic_order": "none"}, "notes_on_the_results": {"notes": ["At Cu3, a coarser mesh of k-points changes the gradient by 7%.", "By Löwdin's projections, Cu1's d orbitals hold 9.83 electrons, and dxy + dx²−y² − (dxz + dyz)/2 − dz² is −0.02, with z along the axis of Vzz; Cu2's d orbitals hold 9.78 electrons, and dxy + dx²−y² − (dxz + dyz)/2 − dz² is +0.02, with z along the axis of Vzz; Cu3's d orbitals hold 9.78 electrons, and dxy + dx²−y² − (dxz + dyz)/2 − dz² is −0.05, with z along the axis of Vzz. These counts move charge from anions to cations, so they compare only between sites with like neighbours, and to about 0.03 electron. A positive imbalance makes Vzz more positive, but uneven p orbitals, which aren't counted, often outweigh it.", "At Ca and Sn, a coarser mesh of k-points may change the gradient by up to a quarter, or by 0.04 × 10²¹ V/m² where it is small."]}, "run_times": {"this_property": ["r²SCAN single point with electric field gradients (9 atoms, 2,560 k-points): 19 s on 16 vCPUs (AMD EPYC).", "r²SCAN single point with electric field gradients (9 atoms, 1,210 k-points): 33 s on 4 vCPUs (AMD EPYC).", "r²SCAN single point (9 atoms, 576 k-points): 28 s on 4 vCPUs (AMD EPYC).", "Together these used 9.1 vCPU-minutes."]}}